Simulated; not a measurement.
{"formula": "LiBeN", "space_group": "P2_1/c", "property": "point defect", "of": {"defect": "N vacancy"}, "method": {"name": "HSE06 supercell at one k-point, with the atoms held where r²SCAN left them after a search in PBEsol, and corrected for its size", "program": "VASP 6.6.1, with our DFT code for the band gap and the permittivities, and pydefect 0.10.1 for the correction", "known_error": "Seven anion vacancies' levels were 0.5 eV from measured ones on average."}, "notes": ["Charges from +3 to −1 were calculated, in a supercell of 96 atoms whose images lie 9.8 Å apart. There, at one mean-value k-point, away from Γ, VASP relaxed eleven defect structures with PBEsol, and then, with r²SCAN, the best at each charge that the defect held. A relaxation stops, often at its first step in the second functional, once it is predicted to gain under 4 meV more in the first or 8 meV in the second, and that gain is counted. One that runs out of steps may have up to 50 meV left. The size correction (after Kumagai and Oba) uses a static permittivity of 7.2 to 10.4 by axis.", "The remaining notes are on the crystal's structure and ground state.", "The gap in r²SCAN is typically 20 to 30% too narrow, by our tests."], "caution": "Some of these results are doubtful; see the notes after them.", "structure": {"cell": {"a": 4.518, "b": 4.722, "c": 5.777, "beta": 125.09}, "sites": [["Li", "4e", 0.1763, 0.042, 0.4119], ["Be", "4e", 0.4189, 0.6073, 0.6071], ["N", "4e", 0.3482, 0.6958, 0.3001]], "relaxed_in": "r²SCAN", "starting_structure": "a measured one from the Crystallography Open Database"}, "values": {"host_band_gap_eV": 3.9, "stable_charges": [3, 2, 1, 0, -1], "transition_levels": [{"charges": "+3/+2", "above_valence_band_eV": 0.14, "below_conduction_band_eV": 3.75}, {"charges": "+2/+1", "above_valence_band_eV": 0.76, "below_conduction_band_eV": 3.14}, {"charges": "+1/0", "above_valence_band_eV": 3.15, "below_conduction_band_eV": 0.75}, {"charges": "0/-1", "above_valence_band_eV": 3.75, "below_conduction_band_eV": 0.15}]}, "ground_state": {"method": "r²SCAN", "program": "our DFT code", "energy_above_hull_meV_per_atom": 0, "magnetic_order": "none"}, "notes_on_the_results": {"notes": ["VASP then ran HSE06 on five of the defect's structures and on the perfect cell, with the atoms held. Those are the states that were stable in r²SCAN or might become so, and the hybrid hasn't tested any other charge. The valence-band top is the perfect cell's highest level, moved by r²SCAN's step from its k-point to the true top, and the gap of 3.9 eV is HSE06's by our DFT code.", "As the Fermi level rises through the gap, the defect's charge goes from +3 to +2, then +1, then 0, then −1. (+3/+2) lies 0.14 eV above the valence-band top and 3.75 eV below the conduction-band bottom. (+2/+1) lies 0.76 eV above the valence-band top and 3.14 eV below the conduction-band bottom. (+1/0) lies 3.15 eV above the valence-band top and 0.75 eV below the conduction-band bottom. (0/−1) lies 3.75 eV above the valence-band top and 0.15 eV below the conduction-band bottom.", "Counting from the valence-band top, the study from r²SCAN's energies, in the same gap, has (+3/+2) at 0.22 eV; (+2/+1) at 0.93 eV; (+1/0) at 3.20 eV; (0/−1) at 3.89 eV.", "At a charge of +3, its 3 nearest Be (at first 1.62 to 1.67 Å away) move about 0.35 Å outwards. At a charge of +2, with one unpaired electron and 53% of the atoms' spin on one Be and four N, its 3 nearest Be (at first 1.62 to 1.67 Å away) move about 0.2 Å outwards. At a charge of +1, its 3 nearest Be (at first 1.62 to 1.67 Å away) move about 0.05 Å outwards. At a charge of 0, with one unpaired electron and 34% of the atoms' spin on two Be, its 3 nearest Be (at first 1.62 to 1.67 Å away) move by under 0.05 Å on average. At a charge of −1, its 3 nearest Be (at first 1.62 to 1.67 Å away) move by up to 0.1 Å outwards and 0.1 Å inwards.", "That near the valence-band top, and at so high a charge, (+3/+2) may not lie in the gap at all, given the error of the correction for the cell's size.", "HSE06 often makes so wide a gap too narrow, by a few tenths of an eV or, in the widest, by over 2 eV, so levels may lie further from one edge or both than is given, and one just inside the true gap may be missed.", "The remaining notes are on the crystal's structure and ground state.", "Only estimates put some other structures of this formula higher, so one may still be lower. They rest partly on a stored DFT result in our DFT code's r²SCAN+rVV10, shifted by a fit to the scale of our DFT code's r²SCAN, and partly on structures that a learned potential relaxed, and DFT didn't."]}, "run_times": {"this_property": ["Our DFT code, r²SCAN single point (12 atoms, 90 k-points): 7 s on 4 vCPUs (AMD EPYC).", "Our DFT code, HSE06 single point with band energies (12 atoms, 48 k-points, bands at 1 k-point): 16 s on 16 vCPUs (AMD EPYC).", "Our DFT code, r²SCAN single point with band energies (12 atoms, 180 k-points, bands at 4 k-points): 7 s on 4 vCPUs (AMD EPYC).", "Our DFT code, r²SCAN DFPT Γ-point phonons, permittivity and Born charges with their ground state (12 atoms, 90 k-points, further k-points of its own for the field's response): 19 s on 16 vCPUs (AMD EPYC).", "pydefect, finite-size charge corrections, 16 runs: 2 to 3 s each on 4 vCPUs (AMD EPYC), summing to 39 s.", "Its runs, timed or not, include those on the perfect crystal, and the semilocal search for the defect's structures."]}}